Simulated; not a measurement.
{"formula": "PbAsF5", "space_group": "P1", "property": "band gap", "method": {"name": "HSE06, without phonons or spin–orbit coupling, but for the values that name the coupling", "program": "dft", "known_error": "In our tests on ten halides of Tl or Pb, HSE06 without spin–orbit coupling missed the measured gap by 0.3 eV on average, either way."}, "notes": ["HSE06's band edges were sought on its k-mesh, at points where the ground state's bands lie at or near their edges, and where its own levels pointed to a narrower gap. So a place that symmetry doesn't fix is usually taken from those bands, and is only rough.", "The change that spin–orbit coupling makes to the gap is from HSE06 made self-consistent with it.", "In our tests on five halides of Tl or Pb, HSE06's gap with the coupling was 0.4 to 1.0 eV narrower than the measured one.", "Coordinates of k are in the reciprocal axes of the conventional cell."], "values": {"band_gap_eV": 5.71, "gap_type": "indirect", "valence_top_at": "near k = (−0.63, 0.29, 0.12)", "conduction_bottom_at": "zone-boundary point k = (0, 0.5, −0.5)", "least_direct_gap_eV": 5.94, "least_direct_gap_at": "near k = (0, −0.51, 0.38)", "band_gap_with_spin_orbit_eV": 5.28, "least_direct_gap_with_spin_orbit_eV": 5.51}, "structure": {"cell": {"a": 3.997, "b": 4.444, "c": 6.823, "alpha": 96.01, "beta": 99.66, "gamma": 116.56}, "sites": [["Pb", "1a", 0, 0, 0], ["As", "1a", 0.6991, 0.2413, 0.5152], ["F", "1a", 0.2148, 0.9564, 0.3934], ["F", "1a", 0.3049, 0.6024, 0.9893], ["F", "1a", 0.5214, 0.1412, 0.7635], ["F", "1a", 0.6111, 0.5949, 0.5507], ["F", "1a", 0.7227, 0.2899, 0.234]], "relaxed_in": "r²SCAN", "starting_structure": "a calculated one from the Alexandria database"}, "ground_state": {"method": "r²SCAN", "program": "dft", "energy_above_hull_meV_per_atom": 43, "band_gap_eV": 4.73, "band_gap_with_spin_orbit_eV": 4.37, "magnetic_order": "none"}, "run_times": {"this_property": ["HSE06 single point with band energies, 2 runs (7 atoms): 16 s (40 k-points, bands at 3 k-points) and 23 s (60 k-points, bands at 8 k-points) on 16 vCPUs (Intel Xeon).", "HSE06+SOC single point with band energies (7 atoms, 40 k-points, bands at 3 k-points): 78 s on 16 vCPUs (Intel Xeon).", "Together these used 31 vCPU-minutes."]}}